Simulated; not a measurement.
{"material": "amorphous B₂O₃ on GaSb", "family": "amorphous insulators on silicon, germanium and other cubic channels", "design": {"channel": "GaSb", "host": "B", "guest": "B", "share": 0.3, "nitrogen": 0}, "what": "one periodic stack of amorphous B₂O₃ and GaSb(001), with two interfaces", "formula": "Ga48B80O132Sb40", "method": "A stack is periodic, with two abrupt interfaces on GaSb(001), and has no native oxide, interlayer, hydrogen or fixed charge. Both of the channel's faces end in Ga. The insulator has just enough extra anions to take the electrons of the faces' cut bonds. The insulator was melted and quenched between the faces by the learned potential PET-MAD, with every mass set to 25 u, under restraints that keep the channel whole, its back bonds free of anions, the anions apart and the film unpolarised. Then r²SCAN relaxed it for up to about eight steps at one k-point, with the channel's inner planes held, and lined up the two sides by the potentials at their atoms. The insulator's edges are medians over 6 cells of the glass alone, which PET-MAD quenched and r²SCAN relaxed. They are from PBE0 with 1/ε∞ of exact exchange, in one snapshot of PET-MAD's zero-point and 300 K vibrations. The channel's edges are HSE06's at r²SCAN's lattice, with the valence edge raised as spin–orbit coupling raises r²SCAN's. The code is our DFT code, but for the channel's lattice and spin–orbit shift and the glass's ε∞, which are VASP's.", "check_against_measurements": {"summary": "This method failed its check, against internal photoemission from one group on 12 channels and photoemission from seven groups on silicon. Between channels, a change in the insulator's conduction edge over the channel's valence edge was 0.68 eV off (root mean square), where 0.5 was allowed and predicting no change gives 0.70. A change of insulator was 0.69 eV off for electrons, against 0.64, and 0.87 for holes, against 0.92. Without silica, both were about twice as far off as predicting no change. Against internal photoemission, the conduction edges of insulators other than silica lay 0.5 eV too low on silicon, on average, and 0.5 eV too high on germanium. Barriers for holes were 0.7 eV too high on average, and Al₂O₃'s and HfO₂'s on silicon 0.9 to 2.3 eV too high. Nine of the alloy channels weren't compared, SiGe among them. The channel's gap, which the barrier for electrons subtracts, is unchecked, as are the density, the permittivity and the bonds.", "properties": {}}, "caveats": ["The potential feels no long-range field, and it sets where the ions near the interface end up, and so the interface's dipole. Melting eight pairs again in r²SCAN moved their mean barriers by up to 0.7 eV, and the standard errors leave that out.", "A stack has a gap if r²SCAN gives it over 0.3 eV at its one k-point. The others are averaged in, and the mean is unsound if they are the majority.", "By our own rule, a cell is partly crystallised if its cations' strongest Bragg peak is over half a perfect crystal's. Glassy ones have 0.15 to 0.4 of it, and some lie between.", "The hybrid's gaps of these glasses can miss those of real films by about 2 eV either way. Silica's is 9.9 eV against a measured 8.9 (Afanas'ev and Stesmans, 2000)."], "this_stack": {"electron_barrier_ev": 4.743, "hole_barrier_ev": 5.125, "r2scan_gap_at_one_k_point_ev": 1.191}, "mean_of_all_stacks": {"electron_barrier_ev": 4.149, "hole_barrier_ev": 5.718, "percent_with_a_gap": 80.0}, "partly_crystallised": false, "strongest_bragg_peak_of_the_cations": 0.097, "mean_atom_of_the_channel_faces": {"bonds_to_insulator_anions": 1.875, "bonds_to_insulator_cations": 0.125, "bonds_along_the_face": 0.0, "share_with_under_four_bonds": 0.125}, "largest_force_left_ev_angstrom": 0.121, "quench_ps": 13.8, "structure_from_learned_potential": {"lattice_angstrom": [[12.272, 0.0, 0.0], [0.0, 12.272, 0.0], [0.0, 0.0, 37.457]], "sites_fractional": [["Ga", 0.969, 0.9875, 0.4176], ["Ga", 0.2971, 0.2892, 0.4124], ["Ga", 0.0311, 0.5659, 0.4143], ["Ga", 0.2384, 0.7447, 0.3982], ["Ga", 0.5008, 0.0037, 0.4044], ["Ga", 0.7199, 0.2142, 0.4054], ["Ga", 0.5004, 0.4871, 0.3977], ["Ga", 0.8002, 0.7724, 0.4121], ["Sb", 0.1291, 0.3899, 0.3784], ["Sb", 0.3763, 0.1362, 0.3665], ["Sb", 0.1179, 0.8941, 0.369], ["Sb", 0.3775, 0.6256, 0.3629], ["Sb", 0.6322, 0.3646, 0.3634], ["Sb", 0.8771, 0.1202, 0.3698], ["Sb", 0.6358, 0.8696, 0.3713], ["Sb", 0.8862, 0.6322, 0.3667], ["Ga", 0.0056, 0.257, 0.3316], ["Ga", 0.2514, 0.0053, 0.3276], ["Ga", 0.0067, 0.7599, 0.3267], ["Ga", 0.2448, 0.4963, 0.3281], ["Ga", 0.5003, 0.2484, 0.3245], ["Ga", 0.75, 0.9975, 0.3284], ["Ga", 0.5082, 0.7562, 0.3276], ["Ga", 0.7554, 0.5035, 0.3272], ["Sb", 0.125, 0.125, 0.2867], ["Sb", 0.375, 0.375, 0.2867], ["Sb", 0.125, 0.625, 0.2867], ["Sb", 0.375, 0.875, 0.2867], ["Sb", 0.625, 0.125, 0.2867], ["Sb", 0.875, 0.375, 0.2867], ["Sb", 0.625, 0.625, 0.2867], ["Sb", 0.875, 0.875, 0.2867], ["Ga", 0.0, 0.0, 0.2457], ["Ga", 0.25, 0.25, 0.2457], ["Ga", 0.0, 0.5, 0.2457], ["Ga", 0.25, 0.75, 0.2457], ["Ga", 0.5, 0.0, 0.2457], ["Ga", 0.75, 0.25, 0.2457], ["Ga", 0.5, 0.5, 0.2457], ["Ga", 0.75, 0.75, 0.2457], ["Sb", 0.125, 0.375, 0.2048], ["Sb", 0.375, 0.125, 0.2048], ["Sb", 0.125, 0.875, 0.2048], ["Sb", 0.375, 0.625, 0.2048], ["Sb", 0.625, 0.375, 0.2048], ["Sb", 0.875, 0.125, 0.2048], ["Sb", 0.625, 0.875, 0.2048], ["Sb", 0.875, 0.625, 0.2048], ["Ga", 0.0, 0.25, 0.1638], ["Ga", 0.25, 0.0, 0.1638], ["Ga", 0.0, 0.75, 0.1638], ["Ga", 0.25, 0.5, 0.1638], ["Ga", 0.5, 0.25, 0.1638], ["Ga", 0.75, 0.0, 0.1638], ["Ga", 0.5, 0.75, 0.1638], ["Ga", 0.75, 0.5, 0.1638], ["Sb", 0.125, 0.125, 0.1229], ["Sb", 0.375, 0.375, 0.1229], ["Sb", 0.125, 0.625, 0.1229], ["Sb", 0.375, 0.875, 0.1229], ["Sb", 0.625, 0.125, 0.1229], ["Sb", 0.875, 0.375, 0.1229], ["Sb", 0.625, 0.625, 0.1229], ["Sb", 0.875, 0.875, 0.1229], ["Ga", 0.0015, 0.9965, 0.0818], ["Ga", 0.2525, 0.2458, 0.0817], ["Ga", 0.9983, 0.5044, 0.0832], ["Ga", 0.2464, 0.7506, 0.0811], ["Ga", 0.4981, 0.0016, 0.0823], ["Ga", 0.744, 0.2582, 0.0832], ["Ga", 0.5024, 0.5018, 0.0815], ["Ga", 0.7491, 0.7532, 0.0814], ["Sb", 0.1351, 0.3873, 0.0441], ["Sb", 0.3749, 0.1183, 0.0393], ["Sb", 0.14, 0.8898, 0.038], ["Sb", 0.3809, 0.631, 0.0414], ["Sb", 0.6364, 0.3886, 0.0392], ["Sb", 0.8639, 0.1249, 0.0465], ["Sb", 0.6239, 0.8818, 0.0417], ["Sb", 0.8709, 0.6209, 0.0409], ["Ga", 0.0156, 0.2371, 0.0172], ["Ga", 0.3026, 0.9693, 0.9913], ["Ga", 0.0267, 0.7321, 0.0117], ["Ga", 0.3166, 0.4509, 0.0106], ["Ga", 0.5002, 0.2607, 0.0054], ["Ga", 0.7145, 0.0394, 0.0042], ["Ga", 0.4933, 0.769, 0.9996], ["Ga", 0.7702, 0.4918, 0.9917], ["B", 0.3013, 0.9305, 0.7211], ["B", 0.0666, 0.6798, 0.9382], ["O", 0.9112, 0.3202, 0.7635], ["B", 0.0839, 0.2664, 0.5066], ["O", 0.8668, 0.591, 0.5087], ["O", 0.0856, 0.0253, 0.7148], ["B", 0.1053, 0.2198, 0.5968], ["O", 0.0252, 0.2846, 0.6117], ["O", 0.91, 0.3599, 0.919], ["O", 0.3052, 0.1898, 0.4481], ["O", 0.7983, 0.4537, 0.7366], ["B", 0.1084, 0.8621, 0.8256], ["O", 0.998, 0.1984, 0.503], ["O", 0.2534, 0.0098, 0.9485], ["O", 0.3957, 0.355, 0.9869], ["B", 0.5366, 0.1888, 0.5157], ["O", 0.0999, 0.0684, 0.653], ["B", 0.5529, 0.5848, 0.4598], ["O", 0.2206, 0.4279, 0.5713], ["O", 0.2801, 0.6336, 0.8565], ["B", 0.1759, 0.2216, 0.7335], ["B", 0.3513, 0.4989, 0.6279], ["B", 0.3899, 0.6403, 0.8551], ["B", 0.5366, 0.9561, 0.6117], ["B", 0.4785, 0.7941, 0.6384], ["O", 0.6591, 0.0995, 0.9242], ["B", 0.12, 0.7742, 0.649], ["O", 0.0024, 0.7132, 0.567], ["O", 0.6901, 0.4797, 0.8278], ["B", 0.6615, 0.3929, 0.807], ["B", 0.1025, 0.9188, 0.7243], ["B", 0.9734, 0.1096, 0.4823], ["O", 0.8178, 0.8398, 0.8352], ["B", 0.6405, 0.5148, 0.5676], ["B", 0.7313, 0.8165, 0.9135], ["B", 0.1568, 0.4196, 0.5418], ["O", 0.5366, 0.0009, 0.5783], ["O", 0.4487, 0.2308, 0.7779], ["O", 0.4046, 0.7291, 0.6216], ["O", 0.7106, 0.9597, 0.7986], ["B", 0.2352, 0.1853, 0.4758], ["B", 0.5483, 0.5747, 0.6226], ["O", 0.1576, 0.5066, 0.5186], ["O", 0.5749, 0.2688, 0.9403], ["B", 0.3764, 0.0985, 0.6939], ["B", 0.5023, 0.3108, 0.9158], ["B", 0.7741, 0.553, 0.8261], ["B", 0.077, 0.1672, 0.962], ["O", 0.5864, 0.2853, 0.5244], ["B", 0.8028, 0.8985, 0.8047], ["O", 0.0171, 0.8631, 0.7383], ["O", 0.063, 0.6827, 0.6569], ["B", 0.2442, 0.3583, 0.5992], ["B", 0.3027, 0.6944, 0.6312], ["O", 0.098, 0.9704, 0.834], ["O", 0.5164, 0.4145, 0.9041], ["B", 0.135, 0.2336, 0.8742], ["O", 0.4389, 0.7268, 0.8391], ["O", 0.4682, 0.5271, 0.4747], ["O", 0.089, 0.3327, 0.5358], ["O", 0.1433, 0.6614, 0.4279], ["B", 0.0015, 0.3229, 0.7419], ["O", 0.7648, 0.962, 0.5309], ["O", 0.6824, 0.546, 0.698], ["B", 0.1247, 0.039, 0.861], ["B", 0.0637, 0.9716, 0.6384], ["B", 0.919, 0.2763, 0.6049], ["B", 0.4869, 0.1, 0.5735], ["B", 0.3902, 0.4597, 0.4617], ["O", 0.6957, 0.2406, 0.4531], ["B", 0.2351, 0.5308, 0.4941], ["O", 0.3931, 0.8587, 0.9818], ["B", 0.6284, 0.6337, 0.6845], ["O", 0.7521, 0.6576, 0.8345], ["O", 0.0224, 0.5669, 0.6071], ["O", 0.557, 0.8915, 0.7257], ["O", 0.2516, 0.6318, 0.481], ["O", 0.2721, 0.7924, 0.4453], ["B", 0.8645, 0.6104, 0.4732], ["O", 0.8339, 0.7869, 0.5471], ["B", 0.6159, 0.1679, 0.9485], ["O", 0.1824, 0.796, 0.8423], ["B", 0.3339, 0.2967, 0.8852], ["B", 0.7214, 0.0065, 0.9316], ["B", 0.4679, 0.3335, 0.7897], ["O", 0.1742, 0.486, 0.7075], ["O", 0.6829, 0.2301, 0.5761], ["B", 0.0008, 0.0507, 0.581], ["B", 0.6685, 0.6749, 0.9593], ["O", 0.3086, 0.3965, 0.6257], ["O", 0.6027, 0.1061, 0.4233], ["B", 0.1174, 0.5308, 0.8018], ["O", 0.6109, 0.1462, 0.9851], ["B", 0.047, 0.5814, 0.6422], ["O", 0.2976, 0.4455, 0.4807], ["O", 0.5729, 0.664, 0.9774], ["O", 0.9989, 0.854, 0.5244], ["O", 0.9157, 0.0504, 0.5579], ["O", 0.8677, 0.5722, 0.5714], ["O", 0.4555, 0.5635, 0.8707], ["O", 0.6924, 0.7771, 0.9453], ["O", 0.5515, 0.8476, 0.6165], ["B", 0.7808, 0.2521, 0.5906], ["B", 0.2057, 0.5082, 0.7415], ["B", 0.5495, 0.8123, 0.7005], ["O", 0.9159, 0.3934, 0.8591], ["B", 0.0957, 0.8448, 0.5061], ["O", 0.7318, 0.3431, 0.7841], ["B", 0.4859, 0.9275, 0.7511], ["O", 0.0094, 0.9706, 0.6064], ["O", 0.726, 0.9266, 0.9067], ["B", 0.815, 0.3755, 0.7619], ["O", 0.4614, 0.5073, 0.6259], ["B", 0.3441, 0.8807, 0.4507], ["O", 0.5437, 0.1465, 0.4821], ["O", 0.246, 0.2355, 0.8777], ["B", 0.9452, 0.7841, 0.5462], ["O", 0.8873, 0.0484, 0.4942], ["O", 0.777, 0.9985, 0.9628], ["B", 0.9693, 0.353, 0.8878], ["O", 0.0741, 0.317, 0.8877], ["B", 0.1832, 0.0439, 0.924], ["O", 0.5235, 0.9668, 0.7827], ["O", 0.509, 0.0194, 0.6406], ["O", 0.3924, 0.4129, 0.781], ["O", 0.09, 0.1454, 0.8577], ["B", 0.9639, 0.6186, 0.5816], ["O", 0.2259, 0.7722, 0.6372], ["O", 0.6145, 0.4084, 0.5725], ["O", 0.5561, 0.3568, 0.8105], ["O", 0.173, 0.187, 0.6982], ["O", 0.8864, 0.8742, 0.4309], ["B", 0.8596, 0.0218, 0.5284], ["O", 0.5779, 0.8546, 0.8301], ["O", 0.0809, 0.1273, 0.5787], ["O", 0.8787, 0.5257, 0.8156], ["O", 0.4153, 0.2489, 0.9055], ["B", 0.5268, 0.76, 0.8205], ["O", 0.7677, 0.7458, 0.8885], ["B", 0.628, 0.3103, 0.557], ["O", 0.0845, 0.6652, 0.9725], ["B", 0.8123, 0.572, 0.5401], ["O", 0.5887, 0.5695, 0.4263], ["B", 0.0734, 0.4546, 0.6949], ["O", 0.3168, 0.004, 0.6935], ["B", 0.4498, 0.1132, 0.6351], ["O", 0.1047, 0.1259, 0.9305], ["O", 0.0603, 0.4674, 0.8253], ["O", 0.4958, 0.5587, 0.7571], ["O", 0.3961, 0.1557, 0.6632], ["O", 0.4196, 0.1375, 0.725], ["B", 0.3771, 0.1987, 0.7518], ["O", 0.2051, 0.875, 0.724], ["O", 0.4719, 0.8128, 0.6744], ["O", 0.1101, 0.137, 0.9948], ["O", 0.6041, 0.5893, 0.5914], ["O", 0.0405, 0.4908, 0.6625], ["B", 0.1223, 0.0914, 0.6882], ["O", 0.165, 0.2704, 0.4814], ["O", 0.1686, 0.9261, 0.5122], ["O", 0.3084, 0.5495, 0.7464], ["O", 0.6835, 0.5895, 0.7608], ["O", 0.1336, 0.4891, 0.7685], ["O", 0.1056, 0.7626, 0.4824], ["O", 0.8687, 0.3833, 0.9808], ["O", 0.9974, 0.2544, 0.9651], ["O", 0.332, 0.9513, 0.4781], ["B", 0.1884, 0.7099, 0.4635], ["O", 0.0043, 0.3862, 0.7121], ["O", 0.1526, 0.6319, 0.81], ["B", 0.6902, 0.7169, 0.4828], ["B", 0.6063, 0.9282, 0.8038], ["O", 0.0842, 0.2542, 0.7508], ["O", 0.0501, 0.6919, 0.9063], ["O", 0.0756, 0.8745, 0.6559], ["O", 0.7048, 0.5451, 0.5391], ["O", 0.2808, 0.5854, 0.6324], ["O", 0.4025, 0.4051, 0.4289], ["O", 0.045, 0.823, 0.7989], ["B", 0.7664, 0.8529, 0.5272], ["O", 0.3473, 0.4011, 0.873], ["B", 0.9801, 0.8637, 0.7726], ["O", 0.2298, 0.1003, 0.4996], ["B", 0.2025, 0.6884, 0.8368], ["O", 0.9368, 0.5646, 0.4515], ["B", 0.5794, 0.6199, 0.7698], ["O", 0.4209, 0.8947, 0.4255], ["B", 0.9527, 0.4612, 0.8328], ["B", 0.7807, 0.7499, 0.8523], ["B", 0.6139, 0.1661, 0.4552], ["O", 0.3757, 0.9138, 0.7472], ["O", 0.2101, 0.253, 0.5996], ["B", 0.9234, 0.336, 0.9536], ["O", 0.1808, 0.002, 0.8903], ["O", 0.0244, 0.0809, 0.4513], ["O", 0.5868, 0.6325, 0.6511], ["O", 0.4732, 0.136, 0.5395], ["B", 0.2441, 0.991, 0.4963], ["O", 0.7418, 0.5911, 0.9576], ["O", 0.7806, 0.6843, 0.4601], ["B", 0.4387, 0.4606, 0.882], ["O", 0.8531, 0.3359, 0.5813], ["O", 0.8781, 0.9034, 0.7782], ["O", 0.5947, 0.6646, 0.4812], ["B", 0.7196, 0.53, 0.7321], ["O", 0.8426, 0.1967, 0.6161], ["O", 0.2695, 0.2267, 0.7533], ["O", 0.6964, 0.8054, 0.5035], ["O", 0.5653, 0.7094, 0.7904], ["O", 0.6207, 0.727, 0.7044], ["B", 0.3981, 0.5082, 0.7625], ["O", 0.445, 0.1582, 0.6016]]}, "structure_after_r2scan": {"lattice_angstrom": [[12.272, 0.0, 0.0], [0.0, 12.272, 0.0], [0.0, 0.0, 37.457]], "sites_fractional": [["Ga", 0.9651, 0.981, 0.414], ["Ga", 0.2914, 0.2866, 0.4129], ["Ga", 0.0251, 0.5573, 0.4125], ["Ga", 0.2328, 0.7394, 0.398], ["Ga", 0.4932, 0.9951, 0.4029], ["Ga", 0.7167, 0.2143, 0.4051], ["Ga", 0.4925, 0.4845, 0.3995], ["Ga", 0.7974, 0.7671, 0.4095], ["Sb", 0.1273, 0.3867, 0.378], ["Sb", 0.3731, 0.1354, 0.3673], ["Sb", 0.1185, 0.8916, 0.3686], ["Sb", 0.3734, 0.6222, 0.3636], ["Sb", 0.628, 0.366, 0.3645], ["Sb", 0.872, 0.1194, 0.3691], ["Sb", 0.6324, 0.8647, 0.3713], ["Sb", 0.885, 0.6296, 0.3648], ["Ga", 0.0033, 0.2545, 0.3313], ["Ga", 0.2507, 0.0054, 0.3273], ["Ga", 0.0064, 0.7594, 0.3261], ["Ga", 0.2424, 0.4937, 0.3277], ["Ga", 0.4988, 0.2468, 0.3249], ["Ga", 0.7465, 0.9956, 0.3281], ["Ga", 0.5052, 0.7524, 0.3276], ["Ga", 0.7527, 0.5012, 0.327], ["Sb", 0.125, 0.125, 0.2867], ["Sb", 0.375, 0.375, 0.2867], ["Sb", 0.125, 0.625, 0.2867], ["Sb", 0.375, 0.875, 0.2867], ["Sb", 0.625, 0.125, 0.2867], ["Sb", 0.875, 0.375, 0.2867], ["Sb", 0.625, 0.625, 0.2867], ["Sb", 0.875, 0.875, 0.2867], ["Ga", 0.0, 0.0, 0.2457], ["Ga", 0.25, 0.25, 0.2457], ["Ga", 0.0, 0.5, 0.2457], ["Ga", 0.25, 0.75, 0.2457], ["Ga", 0.5, 0.0, 0.2457], ["Ga", 0.75, 0.25, 0.2457], ["Ga", 0.5, 0.5, 0.2457], ["Ga", 0.75, 0.75, 0.2457], ["Sb", 0.125, 0.375, 0.2048], ["Sb", 0.375, 0.125, 0.2048], ["Sb", 0.125, 0.875, 0.2048], ["Sb", 0.375, 0.625, 0.2048], ["Sb", 0.625, 0.375, 0.2048], ["Sb", 0.875, 0.125, 0.2048], ["Sb", 0.625, 0.875, 0.2048], ["Sb", 0.875, 0.625, 0.2048], ["Ga", 0.0, 0.25, 0.1638], ["Ga", 0.25, 0.0, 0.1638], ["Ga", 0.0, 0.75, 0.1638], ["Ga", 0.25, 0.5, 0.1638], ["Ga", 0.5, 0.25, 0.1638], ["Ga", 0.75, 0.0, 0.1638], ["Ga", 0.5, 0.75, 0.1638], ["Ga", 0.75, 0.5, 0.1638], ["Sb", 0.125, 0.125, 0.1229], ["Sb", 0.375, 0.375, 0.1229], ["Sb", 0.125, 0.625, 0.1229], ["Sb", 0.375, 0.875, 0.1229], ["Sb", 0.625, 0.125, 0.1229], ["Sb", 0.875, 0.375, 0.1229], ["Sb", 0.625, 0.625, 0.1229], ["Sb", 0.875, 0.875, 0.1229], ["Ga", 0.0036, 0.9958, 0.0822], ["Ga", 0.2534, 0.2436, 0.0815], ["Ga", 0.997, 0.5053, 0.0836], ["Ga", 0.2446, 0.7514, 0.0823], ["Ga", 0.4991, 0.0022, 0.0813], ["Ga", 0.7433, 0.2562, 0.0825], ["Ga", 0.5035, 0.5005, 0.0815], ["Ga", 0.7502, 0.75, 0.0821], ["Sb", 0.13, 0.3852, 0.0447], ["Sb", 0.3691, 0.1141, 0.0377], ["Sb", 0.1365, 0.8832, 0.0379], ["Sb", 0.3787, 0.6332, 0.0434], ["Sb", 0.6288, 0.3814, 0.0379], ["Sb", 0.8683, 0.1226, 0.0464], ["Sb", 0.6258, 0.8751, 0.0426], ["Sb", 0.8668, 0.6152, 0.0404], ["Ga", 0.0169, 0.2348, 0.0164], ["Ga", 0.2938, 0.9574, 0.9913], ["Ga", 0.0144, 0.7339, 0.0098], ["Ga", 0.3008, 0.4637, 0.0117], ["Ga", 0.4763, 0.2697, 0.0048], ["Ga", 0.73, 0.0221, 0.0051], ["Ga", 0.4915, 0.765, 0.0011], ["Ga", 0.7668, 0.4819, 0.9926], ["B", 0.2839, 0.9387, 0.7174], ["B", 0.0353, 0.6479, 0.9352], ["O", 0.8742, 0.2955, 0.7614], ["B", 0.0467, 0.2642, 0.5022], ["O", 0.826, 0.549, 0.5015], ["O", 0.0471, 0.9795, 0.7228], ["B", 0.0526, 0.2202, 0.6016], ["O", 0.9603, 0.2817, 0.6078], ["O", 0.8897, 0.3357, 0.9176], ["O", 0.2843, 0.1908, 0.4494], ["O", 0.7504, 0.39, 0.7235], ["B", 0.0771, 0.8148, 0.8359], ["O", 0.9619, 0.1955, 0.4975], ["O", 0.2354, 0.9851, 0.9485], ["O", 0.3744, 0.3658, 0.9873], ["B", 0.5103, 0.1362, 0.5105], ["O", 0.0222, 0.0366, 0.6621], ["B", 0.5523, 0.5695, 0.4638], ["O", 0.1838, 0.4224, 0.5664], ["O", 0.286, 0.6294, 0.8701], ["B", 0.1297, 0.1949, 0.7376], ["B", 0.3102, 0.5091, 0.6179], ["B", 0.3882, 0.5987, 0.8611], ["B", 0.5089, 0.9176, 0.6147], ["B", 0.4372, 0.7745, 0.6447], ["O", 0.6274, 0.0744, 0.9305], ["B", 0.0605, 0.7515, 0.6478], ["O", 0.9829, 0.6773, 0.5653], ["O", 0.6501, 0.4519, 0.8226], ["B", 0.6201, 0.3736, 0.7986], ["B", 0.0958, 0.8851, 0.7331], ["B", 0.9542, 0.0983, 0.4791], ["O", 0.7938, 0.794, 0.8354], ["B", 0.6148, 0.469, 0.5655], ["B", 0.71, 0.8018, 0.9158], ["B", 0.1234, 0.4127, 0.5362], ["O", 0.5283, 0.9465, 0.5801], ["O", 0.4144, 0.2162, 0.7648], ["O", 0.3504, 0.7486, 0.6241], ["O", 0.6882, 0.8922, 0.7928], ["B", 0.2064, 0.1849, 0.4746], ["B", 0.5149, 0.554, 0.6147], ["O", 0.1367, 0.4921, 0.5107], ["O", 0.5183, 0.2211, 0.9541], ["B", 0.3221, 0.1021, 0.6807], ["B", 0.4581, 0.2681, 0.9259], ["B", 0.7364, 0.5214, 0.8259], ["B", 0.0719, 0.158, 0.9611], ["O", 0.5171, 0.2409, 0.5233], ["B", 0.7823, 0.8395, 0.8026], ["O", 0.0401, 0.8101, 0.7525], ["O", 0.0152, 0.6527, 0.6539], ["B", 0.1983, 0.364, 0.5976], ["B", 0.251, 0.7014, 0.629], ["O", 0.0647, 0.9259, 0.8382], ["O", 0.49, 0.3669, 0.9137], ["B", 0.1086, 0.201, 0.8715], ["O", 0.4381, 0.6391, 0.8316], ["O", 0.4728, 0.506, 0.4793], ["O", 0.0477, 0.3317, 0.5314], ["O", 0.1313, 0.6594, 0.4265], ["B", 0.9695, 0.313, 0.7435], ["O", 0.7726, 0.9382, 0.5352], ["O", 0.649, 0.506, 0.6861], ["B", 0.0973, 0.0027, 0.8625], ["B", 0.9984, 0.9439, 0.6432], ["B", 0.8554, 0.2586, 0.6044], ["B", 0.4738, 0.0348, 0.5666], ["B", 0.3917, 0.4441, 0.4652], ["O", 0.6838, 0.2278, 0.4533], ["B", 0.2269, 0.5129, 0.491], ["O", 0.3997, 0.8613, 0.9819], ["B", 0.5916, 0.5977, 0.6775], ["O", 0.7155, 0.6173, 0.8422], ["O", 0.9929, 0.5294, 0.6049], ["O", 0.5243, 0.8274, 0.7337], ["O", 0.248, 0.61, 0.4753], ["O", 0.264, 0.7839, 0.4458], ["B", 0.8483, 0.5863, 0.4685], ["O", 0.8219, 0.7522, 0.5403], ["B", 0.5944, 0.135, 0.9587], ["O", 0.1524, 0.7594, 0.8557], ["B", 0.304, 0.2664, 0.8879], ["B", 0.7039, 0.9894, 0.9335], ["B", 0.4302, 0.322, 0.7738], ["O", 0.1301, 0.4967, 0.7108], ["O", 0.628, 0.1981, 0.5728], ["B", 0.9747, 0.0364, 0.5856], ["B", 0.6593, 0.6627, 0.9623], ["O", 0.272, 0.4052, 0.621], ["O", 0.6007, 0.1003, 0.4178], ["B", 0.0931, 0.5331, 0.8077], ["O", 0.623, 0.1246, 0.9932], ["B", 0.014, 0.5497, 0.6398], ["O", 0.2989, 0.4284, 0.4843], ["O", 0.5653, 0.6505, 0.9811], ["O", 0.9925, 0.8284, 0.5267], ["O", 0.9258, 0.045, 0.5534], ["O", 0.8522, 0.5314, 0.5639], ["O", 0.4449, 0.526, 0.8821], ["O", 0.6795, 0.7673, 0.949], ["O", 0.528, 0.8157, 0.6272], ["B", 0.7194, 0.2248, 0.5905], ["B", 0.1581, 0.5228, 0.7449], ["B", 0.5143, 0.7649, 0.7042], ["O", 0.888, 0.3744, 0.8576], ["B", 0.0854, 0.8268, 0.5062], ["O", 0.6926, 0.3151, 0.779], ["B", 0.4643, 0.9039, 0.7519], ["O", 0.9622, 0.95, 0.6085], ["O", 0.703, 0.9106, 0.9077], ["B", 0.7728, 0.3361, 0.7549], ["O", 0.413, 0.5242, 0.6053], ["B", 0.3287, 0.8785, 0.4493], ["O", 0.5325, 0.1141, 0.4757], ["O", 0.2194, 0.2105, 0.8746], ["B", 0.9326, 0.7518, 0.544], ["O", 0.8811, 0.0241, 0.4925], ["O", 0.7763, 0.9849, 0.9607], ["B", 0.9434, 0.3292, 0.8853], ["O", 0.0437, 0.2844, 0.8824], ["B", 0.1645, 0.0206, 0.9246], ["O", 0.5009, 0.931, 0.7849], ["O", 0.4577, 0.9899, 0.6373], ["O", 0.3568, 0.3966, 0.7604], ["O", 0.0676, 0.1086, 0.8561], ["B", 0.9414, 0.581, 0.5777], ["O", 0.1639, 0.7674, 0.6347], ["O", 0.5537, 0.3764, 0.5663], ["O", 0.5103, 0.3555, 0.7964], ["O", 0.0992, 0.1554, 0.7045], ["O", 0.887, 0.8655, 0.428], ["B", 0.8614, 0.0022, 0.5278], ["O", 0.5506, 0.7971, 0.8269], ["O", 0.0505, 0.1137, 0.5936], ["O", 0.84, 0.5002, 0.8133], ["O", 0.3686, 0.2154, 0.9135], ["B", 0.5186, 0.696, 0.8156], ["O", 0.7388, 0.7249, 0.8917], ["B", 0.5658, 0.2741, 0.5538], ["O", 0.0604, 0.6918, 0.9657], ["B", 0.7876, 0.5252, 0.5348], ["O", 0.5773, 0.5665, 0.429], ["B", 0.0414, 0.4459, 0.6963], ["O", 0.2703, 0.0052, 0.6882], ["B", 0.3993, 0.0759, 0.6233], ["O", 0.0928, 0.1093, 0.93], ["O", 0.0258, 0.478, 0.8301], ["O", 0.4505, 0.5629, 0.7467], ["O", 0.336, 0.1337, 0.6458], ["O", 0.3621, 0.1686, 0.7066], ["B", 0.3338, 0.1844, 0.7414], ["O", 0.2045, 0.8659, 0.7267], ["O", 0.429, 0.7758, 0.6811], ["O", 0.1095, 0.1333, 0.9937], ["O", 0.6002, 0.5456, 0.5916], ["O", 0.0196, 0.4607, 0.6611], ["B", 0.0589, 0.0545, 0.6961], ["O", 0.1334, 0.2682, 0.479], ["O", 0.1465, 0.9191, 0.5085], ["O", 0.2618, 0.5596, 0.7502], ["O", 0.6401, 0.5217, 0.7499], ["O", 0.0831, 0.5142, 0.7716], ["O", 0.104, 0.7397, 0.4853], ["O", 0.8658, 0.3751, 0.9796], ["O", 0.9963, 0.2488, 0.9638], ["O", 0.3055, 0.9582, 0.4732], ["B", 0.1816, 0.6952, 0.4623], ["O", 0.9736, 0.3786, 0.7145], ["O", 0.1736, 0.5966, 0.8207], ["B", 0.6905, 0.7065, 0.4802], ["B", 0.5828, 0.8736, 0.8018], ["O", 0.0599, 0.2594, 0.7559], ["O", 0.0155, 0.6055, 0.9063], ["O", 0.0053, 0.8427, 0.6583], ["O", 0.6847, 0.4854, 0.5378], ["O", 0.2389, 0.5909, 0.6269], ["O", 0.3989, 0.3982, 0.4308], ["O", 0.0125, 0.7622, 0.8119], ["B", 0.7637, 0.8343, 0.5237], ["O", 0.3315, 0.3694, 0.8768], ["B", 0.9706, 0.8063, 0.781], ["O", 0.1967, 0.0978, 0.4978], ["B", 0.2002, 0.6611, 0.849], ["O", 0.9288, 0.5459, 0.4491], ["B", 0.5514, 0.5806, 0.7605], ["O", 0.4097, 0.8897, 0.4253], ["B", 0.9195, 0.4498, 0.8328], ["B", 0.7505, 0.7139, 0.8559], ["B", 0.6054, 0.1501, 0.4514], ["O", 0.3731, 0.9513, 0.7386], ["O", 0.1511, 0.268, 0.6049], ["B", 0.9145, 0.3229, 0.9522], ["O", 0.1539, 0.9709, 0.8921], ["O", 0.0098, 0.0766, 0.4486], ["O", 0.5295, 0.6009, 0.6476], ["O", 0.4808, 0.0505, 0.5308], ["B", 0.2167, 0.9895, 0.4927], ["O", 0.7339, 0.5808, 0.9588], ["O", 0.777, 0.6741, 0.4565], ["B", 0.4217, 0.4225, 0.8905], ["O", 0.7696, 0.3268, 0.5933], ["O", 0.8652, 0.84, 0.778], ["O", 0.6023, 0.6444, 0.4857], ["B", 0.6786, 0.4732, 0.7196], ["O", 0.7984, 0.1581, 0.6062], ["O", 0.229, 0.1757, 0.7531], ["O", 0.6972, 0.8054, 0.4961], ["O", 0.5694, 0.6573, 0.7857], ["O", 0.5924, 0.6855, 0.7001], ["B", 0.3573, 0.506, 0.7532], ["O", 0.408, 0.0994, 0.5876]]}, "definitions": "The barrier for holes is the channel's valence edge less the insulator's, and that for electrons is the insulator's conduction edge less the channel's. By our own rule, the glass's valence edge passes over one filled level for every 20 anions, which in oxides usually puts it 0.2 to 0.7 eV under the highest, and with nitrogen can put it further. Its conduction edge passes over up to as many empty levels that are spread over fewer than ten atoms.", "run_times": ["r²SCAN and HSE06 on the channel's crystal in our DFT code (8 atoms): 64 s on 16 vCPUs (AMD EPYC).", "melt, quench and vibrations of the glass with PET-MAD, 6 runs (130 atoms): 1,594 to 1,760 s each on 4 vCPUs (Intel Xeon).", "r²SCAN relaxation of the glass in our DFT code, 6 runs (130 atoms): 505 to 1,236 s each on 16 vCPUs (AMD EPYC, Intel Xeon).", "levels of the glass in our DFT code, once with HSE06 and twice with dielectric-dependent PBE0, 6 runs (130 atoms): 222 to 370 s each on 16 vCPUs (AMD EPYC, Intel Xeon).", "melt and quench of the insulator on the channel with PET-MAD, 10 runs (300 atoms): 920 to 3,719 s each on 16 vCPUs (AMD EPYC, Intel Xeon).", "r²SCAN relaxation of the stack in our DFT code, 10 runs (300 atoms): 306 to 922 s each on 16 vCPUs (AMD EPYC, Intel Xeon)."]}